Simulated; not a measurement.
{"formula": "Na2TlInF6", "space_group": "R3", "property": "refractive index and optical absorption", "method": {"name": "r²SCAN by independent particles, moved to HSE06's gap, without excitons, local fields, phonons or spin–orbit coupling", "program": "dft", "known_error": "In our tests on 54 crystals with direct gaps over 1.2 eV, it missed the refractive index measured below the gap by 3% on average, while Abbe numbers were about a quarter too high, and absorption near the edge was often only half the measured."}, "notes": ["If p, d or f levels of Tl form a band edge, spin–orbit coupling mixes them, which can shrink the spread between polarisations.", "The onsets rest on HSE06's gap, which is too narrow in such halides, and leave out excitons, which lower a real edge and so take back part of that error. In our tests on five, that gap lay from 1.5 eV under the measured edge of absorption to 0.3 above it.", "In our tests on five halides of Tl or Pb, HSE06's gap with the coupling was 0.4 to 1.0 eV narrower than the measured one.", "Coordinates of k are in the reciprocal axes of the conventional cell.", "The remaining notes are on the crystal's structure and ground state.", "Without spin–orbit coupling, the gap in r²SCAN of a halide of Tl or Pb is typically about 10% too narrow.", "With spin–orbit coupling a gap in r²SCAN is usually too narrow, so it needn't be nearer the real one than the gap without."], "caution": "Some of these results are doubtful; see the notes after them.", "values": {"refractive_index_at_long_wavelengths": 1.55, "electronic_permittivity": 2.41, "refractive_index_at_589_nm": 1.57, "birefringence_at_long_wavelengths": 0.002, "birefringence_at_589_nm": 0.001, "abbe_number": 38, "onset_of_direct_absorption_at_1_per_μm_eV": 5.52, "onset_above_band_gap_eV": 0.28, "onset_of_direct_absorption_at_10_per_μm_eV": 5.88, "direct_absorption_at_589_nm_per_μm": 0, "efficiency_of_an_ideal_solar_cell_0.5_μm_thick_by_direct_absorption_percent": 0.0}, "structure": {"cell": {"a": 5.884, "c": 15.896}, "sites": [["Na", "3a", 0, 0, 0], ["Na", "3a", 0, 0, 0.4826], ["Tl", "3a", 0, 0, 0.2141], ["In", "3a", 0, 0, 0.6846], ["F", "9b", 0.0253, 0.3543, 0.4138], ["F", "9b", 0.0357, 0.5966, 0.2643]], "relaxed_in": "r²SCAN", "starting_structure": "a calculated one from the Alexandria database"}, "ground_state": {"method": "r²SCAN", "program": "dft", "energy_above_hull_meV_per_atom": 42, "magnetic_order": "none"}, "notes_on_the_results": {"notes": ["Every transition is moved up by 0.83 eV, which makes the least direct gap 5.52 eV, as in HSE06. The band gap in HSE06 is 5.24 eV, and without phonons nothing is absorbed between the two.", "The transition across r²SCAN's least direct gap, at the zone-boundary point k = (0, 0, 1.5), is allowed: its Kane energy 2|p|²/m is 2.04 eV, as a mean over polarisations (0.00 across c and 6.1 along c).", "Some polarisation reaches 1 per μm at 5.52 eV, and at 5.87 eV all of them do, a spread of 0.35 eV. By axis, it is first reached at 5.87 eV across c and 5.52 eV along c.", "Up to 13 eV, the mean ε₂, smoothed by 0.1 eV, has peaks of 2.7 at 6.2 eV, 3.2 at 8.1 eV, 1.5 at 9.4 eV and 1.1 at 11.5 eV.", "Spin–orbit coupling, which is left out, narrows the least direct gap by 0.10 eV, and may move the onsets by as much."]}, "run_times": {"this_property": ["HSE06 single point with band energies (10 atoms, 50 k-points, bands at 3 k-points): 9 s on 16 vCPUs (AMD EPYC).", "r²SCAN single point with independent-particle optics (10 atoms, 100 k-points, 77 bands, k·p interpolation between the k-points): 27 s on 4 vCPUs (Intel Xeon).", "r²SCAN single point with independent-particle optics (10 atoms, 100 k-points, 1 k-point for the optics, 21 empty bands): 13 s on 4 vCPUs (Intel Xeon).", "Together these used 5.1 vCPU-minutes."]}}